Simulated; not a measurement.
{"formula": "RbPaS3", "space_group": "Pm-3m", "property": "relaxed structure and formation energy", "method": {"name": "r²SCAN+rVV10", "program": "dft", "known_error": "On compounds of Pa to Cm in our tests, with or without rVV10, it missed over 50 measured formation enthalpies by 0.07 to 0.08 eV per atom and 147 volumes by 2.2% on average. Its competing phases and elements may have used any of our builds. Put on one zero, their energies agreed within 0.13 meV per atom in nine of ten, but about one magnetic run in fifty ended in another state."}, "notes": ["A learned potential took the relaxation's first steps, and DFT finished it. No distortion of lower symmetry was looked for, except any that an order of spins or orbitals brings, so the crystal may be unstable against one.", "The values with spin–orbit coupling rest on a further run, with no atom moved. All the others leave it out. With Pa to Cm we haven't tested the coupling's effect on the formation energy against measurement, and it can differ much between functionals and between programs.", "The hull is built from a list of measured and predicted phases of these elements, in the same method. Most of those were relaxed by a learned potential and then loosely by DFT, which in a few left the potential's cell as it was.", "In our tests the cohesive energies of Th to Cm missed by up to 1 eV per atom.", "The formation energy is relative to bcc Rb, tetragonal Pa and orthorhombic S₈.", "Few compounds of Pa have been made, so a missing competing phase is likelier than usual.", "Protactinium has no stable isotope, so this crystal is radioactive.", "The gap in r²SCAN+rVV10 is typically 20 to 30% too narrow, by our tests.", "With spin–orbit coupling a gap in r²SCAN+rVV10 is usually too narrow, so it needn't be nearer the real one than the gap without."], "structure": {"cell": {"a": 5.238}, "sites": [["Rb", "1a", 0, 0, 0], ["Pa", "1b", 0.5, 0.5, 0.5], ["S", "3c", 0, 0.5, 0.5]], "relaxed_in": "r²SCAN+rVV10", "before_relaxation": {"source": "a calculated one from the Open Quantum Materials Database", "space_group": "Pm-3m", "cell": {"a": 5.267}, "sites": [["Rb", "1a", 0, 0, 0], ["Pa", "1b", 0.5, 0.5, 0.5], ["S", "3c", 0, 0.5, 0.5]]}}, "values": {"formation_energy_eV_per_atom": -1.804, "energy_above_hull_meV_per_atom": 0, "cohesive_energy_eV_per_atom": 5.19, "band_gap_eV": 1.5, "gap_is_direct": true, "least_direct_gap_eV": 1.5, "density_g_per_cm3": 4.77, "volume_Å3_per_atom": 28.74, "magnetic_order": "none", "formation_energy_with_spin_orbit_eV_per_atom": -1.814, "band_gap_with_spin_orbit_eV": 1.22, "least_direct_gap_with_spin_orbit_eV": 1.22, "dimensions_of_bonding": 3, "is_polar": false, "nearest_neighbours_Å": {"Pa–S": 2.62, "Rb–S": 3.7}, "neighbours": {"Rb": "12 S at 3.70 Å [RbS₁₂ cuboctahedron]", "Pa": "6 S at 2.62 Å [PaS₆ octahedron]", "S": "2 Pa at 2.62 Å (180° apart) and 4 Rb at 3.70 Å"}, "lowest_mixture_of_other_formulas": [{"formula": "RbPa2S5", "space_group": "Immm", "share_of_atoms": 0.64, "formation_energy_eV_per_atom": -1.862, "structure_is_from": "OQMD"}, {"formula": "Rb3PaS4", "space_group": "P2/c", "share_of_atoms": 0.24, "formation_energy_eV_per_atom": -1.719, "structure_is_by_analogy": true}, {"formula": "Rb3PaS8", "space_group": "I-42m", "share_of_atoms": 0.12, "formation_energy_eV_per_atom": -1.195, "structure_is_by_analogy": true}], "energy_above_that_mixture_meV_per_atom": -56}, "notes_on_the_results": {"notes": ["Through its 6 S, Pa shares corners with 6 Pa (Pa–S–Pa 180°). That count leaves out Rb.", "Another structure of this formula, one built by analogy with a form of TlPaS₃, in space group R-3, lies 18 meV per atom above the crystal.", "The relaxed crystal is itself among the listed phases, one from OQMD.", "No moments survive from a start with parallel spins.", "The band gap is direct, at R."]}, "run_times": {"relaxation_and_ground_state": ["The learned potential PET-MAD, first guess at the structure, which DFT may not use (5 atoms): 13 s on 4 vCPUs (AMD EPYC).", "r²SCAN+rVV10 single point, 3 runs (5 atoms): from 4 s (256 k-points) to 7 s (54 k-points, spin-polarised) on 4 vCPUs (AMD EPYC), summing to 16 s.", "r²SCAN+rVV10 relaxation (5 atoms, 54 k-points, 4 steps): 9 s on 4 vCPUs (AMD EPYC).", "r²SCAN+rVV10 single point with band energies, 2 runs (5 atoms, 54 k-points): 6 s (bands at 36 k-points) and 6 s (bands at 9 k-points) on 4 vCPUs (AMD EPYC).", "r²SCAN+rVV10+SOC single point with band energies (5 atoms, 54 k-points, bands at 6 k-points): 4 s on 4 vCPUs (AMD EPYC).", "r²SCAN+rVV10+SOC single point with band energies (5 atoms, 54 k-points, with a search for the band edges over many further k-points): 5 s on 16 vCPUs (AMD EPYC).", "Together these used 4.9 vCPU-minutes."]}}